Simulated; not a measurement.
{"formula": "Tl2NdSmSe4", "space_group": "P2/m", "property": "effective masses", "method": {"name": "r²SCAN+rVV10 without spin–orbit coupling or phonons, as the bare bands' conductivity masses, averaged over each edge's carriers at 300 K", "program": "Our DFT code and BoltzTraP2 26.3.1", "known_error": "We have no test with 4f electrons in the core, and in our tests against HSE06 with spin–orbit coupling, r²SCAN's mean masses were 8% off for the electrons of 12 semiconductors and 13% off for the holes of nine, which were mostly too light."}, "notes": ["A carrier's mass is the harmonic mean over directions.", "The distance to the next band is the least at one k-point, among the states within 0.1 eV of the edge.", "Spin–orbit coupling on its heavy atoms can change the masses markedly.", "Real 4f levels, which are left out, can lie within the gap, and then take the place of a band edge.", "Coordinates of k are in the reciprocal axes of the conventional cell.", "The remaining notes are on the crystal's structure and ground state.", "Nd and Sm are calculated as trivalent, with their 4f electrons held in the core, so those moments and levels are left out. Their PAW files are pslibrary's, regenerated with an added f projector that was set by agreement with VASP.", "Sm's empty 4f level may really lie below the conduction band, and narrow the gap.", "The gap in r²SCAN+rVV10 is typically 20 to 30% too narrow, by our tests.", "The ground state's values with spin–orbit coupling are our DFT code's without it, plus the changes that VASP finds in r²SCAN, since our DFT code can't add it with our PAW files that hold 4f electrons in the core."], "structure": {"cell": {"a": 7.357, "b": 4.247, "c": 8.054, "beta": 107.72}, "sites": [["Tl", "1a", 0, 0, 0], ["Tl", "1e", 0.5, 0.5, 0], ["Nd", "1f", 0, 0.5, 0.5], ["Sm", "1g", 0.5, 0, 0.5], ["Se", "2m", 0.2407, 0, 0.7129], ["Se", "2n", 0.2659, 0.5, 0.2886]], "relaxed_in": "r²SCAN+rVV10", "starting_structure": "a calculated one from the Alexandria database"}, "values": {"electron_mass_mₑ": 0.8, "electron_masses_by_direction_mₑ": {"along a": 0.54, "along b": 0.6, "normal to the ab plane": 4.7}, "electron_density_of_states_mass_mₑ": 1.4, "effective_density_of_conduction_states_at_300_K_per_cm3": 4.3e+19, "conduction_bottom_at": "zone-boundary point k = (0.5, 0.5, −0.5)", "distance_to_the_next_conduction_band_eV": 0.04, "hole_mass_mₑ": 0.28, "hole_masses_by_direction_mₑ": {"normal to the ab plane": 0.18, "along a": 0.39, "along b": 0.39}, "hole_density_of_states_mass_mₑ": 0.29, "effective_density_of_valence_states_at_300_K_per_cm3": 4e+18, "valence_top_at": "zone-boundary point k = (0, 0, 0.5)", "distance_to_the_next_valence_band_eV": 0.81}, "ground_state": {"method": "r²SCAN+rVV10", "program": "our DFT code", "energy_above_hull_meV_per_atom": 1, "magnetic_order_without_4f_moments": "none"}, "run_times": {"this_property": ["Our DFT code, r²SCAN+rVV10 single point with band energies (8 atoms, 36 k-points, bands at 64 k-points): 24 s on 4 vCPUs (Intel Xeon).", "Our DFT code, r²SCAN+rVV10 single point with band energies, 5 runs (8 atoms, 36 k-points): from 4 s (bands at 113 k-points) to 15 s (bands at 283 k-points) on 16 vCPUs, summing to 51 s.", "BoltzTraP2, band interpolation and Boltzmann transport (8 atoms, 3 bands, 676 irreducible k-points): 28 s on 4 vCPUs (AMD EPYC).", "Together these used 17 vCPU-minutes."]}}